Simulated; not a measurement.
{"formula": "Ti6Mn5Fe", "space_group": "Immm", "property": "magnetic moments under pressure", "method": {"name": "r²SCAN, from cells of slightly less and more volume with the shape and atoms relaxed, at 0 K", "program": "dft", "known_error": "In our tests of r²SCAN on three strongly magnetic metals, the net moment's fall with pressure was within 12% of the measured one in two of them, but three times too small in YFe₂, and in 29 crystals whose d ln m/d ln V was 1 or more, another meta-GGA found no magnetic order in half, and typically differed by a factor of two in the rest."}, "notes": ["The remaining notes are on the crystal's structure and ground state.", "r²SCAN puts the magnetic metals Cr, Fe and Co too low in energy beside many of their compounds, so one that has been made can seem unstable, most of all where that element is among its competing phases.", "r²SCAN can give a metal moments that are too large, or that the real one lacks, and can choose the wrong order."], "caution": "Some of these results are doubtful; see the notes after them.", "structure": {"cell": {"a": 4.254, "b": 6.063, "c": 12.798}, "sites": [["Ti", "4g", 0, 0.257, 0], ["Ti", "8l", 0, 0.2465, 0.3338], ["Mn", "2b", 0, 0.5, 0.5], ["Mn", "4i", 0, 0, 0.1644], ["Mn", "4j", 0.5, 0, 0.3305], ["Fe", "2c", 0.5, 0.5, 0]], "relaxed_in": "r²SCAN", "starting_structure": "a calculated one from the Alexandria database"}, "values": {"log_moment_slope_with_log_volume": null, "hydrostatic_bulk_modulus_GPa": null}, "ground_state": {"method": "r²SCAN", "program": "dft", "energy_above_hull_meV_per_atom": 6, "magnetic_order": "ferrimagnetic"}, "notes_on_the_results": {"notes": ["Under pressure the stress doesn't follow the strain smoothly, as happens near a transition, so the numbers that follow may be far off, and don't count as results. With 2% less and more volume (steps of 0.02 in ln V), and the shape and atoms relaxed, in the same magnetic order, the pressure changes by +1.59 and −0.83 GPa, which is a bulk modulus of 60.7 GPa. Each 1% of volume changes a by 0.32%, b by 0.29% and c by 0.39%. The integral of the spin density's size, which is 1.61 μB per atom, changes by −10.21% when squeezed and by +10.85% when stretched, so d ln m/d ln V is 5.26. The net moment changes by −0.353 and +0.598 μB per formula unit.", "Its elastic constants didn't settle whether the structure is mechanically stable, and these results are for it with its symmetry kept."]}, "run_times": {"this_property": ["r²SCAN relaxation in a fixed cell, 8 runs (12 atoms, 540 k-points, spin-polarised): from 39 s (4 steps) to 3.0 min (5 steps) on 16 vCPUs, summing to 12 min."]}}